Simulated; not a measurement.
{"film": "amorphous silicon oxycarbide with 9% C and no H", "guest": "Rh", "method": "Plane-wave PAW DFT in our DFT code, at Γ, in fixed periodic cells with one added atom of the guest. Many starts were proposed by a learned potential, and r²SCAN found every structure here, with a cutoff of 330 eV, coarse grids and a held total spin. Energies are single points at those structures, with a free spin and the program's search for lower electronic states, in r²SCAN, r²SCAN+rVV10 and PBEsol at 570 eV, and in HSE06 and DD-PBE0 at 510 eV. (The cutoffs are smooth, and the program's warnings quote their upper ends, 10% higher.) Another method may prefer another site, spin or path than r²SCAN's. DD-PBE0 is PBE0 with 1/ε∞ of exact exchange, here 0.39. A full shell with a wide gap was tested for a magnetic state only in r²SCAN. There is no spin–orbit coupling, and no thermal or zero-point term. A cell's highest filled and lowest empty Kohn–Sham levels are given where they lie at the guest, shifted for its images, which can put them outside the gap.", "cells": "The film is modelled by 5 periodic cells, with no surface, which were chosen from 12 for a low energy and a wide gap. Each was built from chosen groups, with no dangling bond, by Wooten, Winer and Weaire's bond switching on our own rough springs, at a chosen 2.3 g/cm³, so its chemistry is assumed, and a deposited film has more defects. The learned potential PET-MAD-S 1.6 then relaxed each, with or without a brief anneal, and kept whichever of 50 or more local disturbances lowered it, and r²SCAN+rVV10 relaxed it to zero stress. This record uses 3 of them.", "check_against_measurements": "We found no measured energy of solution or charge level to check these against. Ten ions' bonds in silica, two silicate glasses and As₂Se₃ were a mean of 3.7% from those in X-ray absorption, and mostly too long, which missed our mark of 3%. The measured ions have compensating charges nearby, which these lack, and six are in a glass of another composition.", "known_errors": "Cells scatter by a median 0.14 eV, and in 10 trials another seed's first search moved the stablest energy by a mean of 0.15 eV (each about 6% of a typical one), and at worst by 0.65 eV. In cells four times as large, 9 energies at charge +1 moved by a mean of 0.02 eV (about 1%), 16 at +2 by 0.10 eV (2%), and 10 at higher charges by 0.25 eV (5%), and at worst by 0.53 eV. About a tenth of charged sites have a potential that is centred away from the guest, and can be further off. VASP's r²SCAN, at the same structures, differed from 21 energies of solution by a mean of 0.04 eV (1.5%). A search twice as hard found a site over 0.1 eV lower for 16 of 81 charges, and ended that much higher for 3. Real films have rarer and deeper sites, and other defects, than a few small cells do, and their density may differ.", "film_alone": {"atoms_in_a_cell": {"Si": 42, "C": 10, "O": 64}, "density_g_per_cm3": 2.38, "r²SCAN_permittivity_at_Γ_as_a_median_of_three_cells": {"static": 4.67, "optical": 2.57}, "gap_at_Γ_eV": {"r²SCAN": 5.34, "r²SCAN+rVV10": 5.29, "PBEsol": 4.69, "HSE06": 6.15, "DD-PBE0": 8.11}}, "definitions": "An energy of solution is that of moving one atom from its own crystal (fcc Rh, relaxed in each semilocal method on a dense mesh), or from the vacuum, to the lowest site found in a cell. Any electrons go to or from the middle of that method's gap. A real contact sets another Fermi level, and each eV higher adds the charge × 1 eV, so a negative energy needn't mean that the metal dissolves. A charge is the whole cell's, and needn't be the guest's oxidation state. Its images are corrected by Kumagai and Oba's scheme. Charges from −1 to +3 were tried. A learned potential relaxed over 100 starts in a cell, in its voids and its bonds, and at each charge r²SCAN relaxed the lowest few and some others. The guest replaces no atom, so a slow reaction with the film could end lower. A charge has values only if r²SCAN leaves no loose electron, hole or spin in the film in at least half of the cells, though the film's own bonds may take up or give a pair of electrons. A level under 0 or over the gap lies in a band. Two of the film's atoms count as bonded up to 0.33 Å over their covalent radii's sum, unless both are Si, Ge, B or P and they share two or more N, O or C neighbours. A bond is listed as broken or made only if their distance also changes by over 0.5 Å, and a metal's contacts with metals, Si or Ge aren't listed.", "stablest_charge_at_mid-gap": {"r²SCAN": "0", "r²SCAN+rVV10": "0", "PBEsol": "0", "HSE06": "0", "DD-PBE0": "0"}, "its_mean_energy_of_solution_eV": {"from_its_crystal": {"r²SCAN": 2.67, "r²SCAN+rVV10": 2.69, "PBEsol": 2.92}, "from_the_free_atom": {"r²SCAN": -2.73, "r²SCAN+rVV10": -3.1, "PBEsol": -3.75, "HSE06": -2.01, "DD-PBE0": -1.6}}, "references'_moments_μB": {"the_free_atom": 3.0}, "mean_charge_levels_over_the_valence_edge_eV": {"r²SCAN": {"+3/+2": -0.53, "+1/0": 2.12, "0/−1": 3.05}, "r²SCAN+rVV10": {"+3/+2": -0.52, "+2/+1": 0.23, "+1/0": 2.12, "0/−1": 3.04}, "PBEsol": {"+3/+2": -0.3, "+2/+1": -0.03, "+1/0": 1.66, "0/−1": 2.54}, "HSE06": {"+3/+2": -0.07, "+2/+1": 0.86, "+1/0": 2.71, "0/−1": 3.61}, "DD-PBE0": {"+3/+2": 0.73, "+2/+1": 2.05, "+1/0": 3.84, "0/−1": 4.79}}, "methods_agree_on": {"the_stablest_charge": true, "the_sign_from_its_crystal": true, "the_sign_from_the_free_atom": true}, "by_charge": {"−1": {"mean_from_its_crystal_eV": {"r²SCAN": 3.05, "r²SCAN+rVV10": 3.09, "PBEsol": 3.12}, "mean_from_the_free_atom_eV": {"r²SCAN": -2.35, "r²SCAN+rVV10": -2.7, "PBEsol": -3.56, "HSE06": -1.47, "DD-PBE0": -0.86}, "r²SCAN_lowest_sites": {"cell 1": {"charge_correction_in_that_eV": 0.28, "film's_bonds_changed": {"broken": {"Si–C": 2}, "made": {"Si–Si": 1}}, "neighbours_Å": "C 2.06, Si 2.15, Si 2.28, O 2.32, O 2.38", "guest's_Bader_charge_e": -0.78, "cell's_moment_μB": 0, "highest_filled_level": {"over_the_film's_valence_edge_eV": 3.34, "share_on_the_guest": 0.42}, "lowest_empty_level": {"over_the_film's_valence_edge_eV": 5.37, "share_on_the_guest": 0.4}, "atoms_within_3.6_Å_of_the_guest_xyz": "C -1.60 1.02 0.80; Si 2.03 0.69 0.19; Si 0.44 1.82 -1.30; O 2.10 -0.96 -0.23; O -0.91 -1.07 -1.92; Si -0.99 0.48 2.47; O -1.11 -1.17 2.37; O 2.11 1.72 -1.12; Si -3.07 0.26 0.07; Si -0.15 -0.21 -3.08; O -0.15 1.39 -2.78; C 0.63 1.09 2.91; O -2.87 -1.36 -0.21; Si -1.45 2.79 0.59; Si -2.24 -1.96 -1.58; O 1.42 -0.61 -3.06; O 0.80 -2.92 1.71; Si 2.35 -2.44 -0.91; O 3.12 1.15 1.27; O 0.95 -3.07 -1.52"}, "cell 2": {"charge_correction_in_that_eV": 0.3, "film's_bonds_changed": {"broken": {"Si–C": 1}}, "guest's_Bader_charge_e": -0.73, "cell's_moment_μB": 0, "highest_filled_level": {"over_the_film's_valence_edge_eV": 3.49, "share_on_the_guest": 0.79}, "atoms_within_3.6_Å_of_the_guest_xyz": "C 0.46 0.47 -2.06; Si 2.09 0.62 0.17; Si -1.39 0.29 -1.78; O -2.16 -0.59 -0.51; O -0.54 0.69 2.20; O -0.62 2.86 0.57; O 2.18 0.89 1.83; Si -1.36 2.07 1.77; Si 0.98 0.55 2.86; Si 1.13 2.14 -1.96; O 3.08 -0.65 -0.21; C -2.45 1.96 -1.45; C 2.69 2.07 -0.90; Si -1.25 3.19 -0.90; Si 1.49 -0.58 -3.17; O -1.82 -0.77 -2.99"}, "cell 3": {"charge_correction_in_that_eV": 0.33, "film's_bonds_changed": {"broken": {"Si–C": 1}}, "guest's_Bader_charge_e": -0.75, "cell's_moment_μB": 0, "highest_filled_level": {"over_the_film's_valence_edge_eV": 2.27, "share_on_the_guest": 0.5}, "lowest_empty_level": {"over_the_film's_valence_edge_eV": 5.02, "share_on_the_guest": 0.28}}}}, "0": {"mean_from_its_crystal_eV": {"r²SCAN": 2.67, "r²SCAN+rVV10": 2.69, "PBEsol": 2.92}, "mean_from_the_free_atom_eV": {"r²SCAN": -2.73, "r²SCAN+rVV10": -3.1, "PBEsol": -3.75, "HSE06": -2.01, "DD-PBE0": -1.6}, "r²SCAN_lowest_sites": {"cell 1": {"film's_bonds_changed": {"broken": {"Si–C": 2}}, "neighbours_Å": "C 2.06, Si 2.19, O 2.31, Si 2.39, O 2.42, C 2.74", "guest's_Bader_charge_e": -0.44, "cell's_moment_μB": 1.0, "guest's_Hirshfeld_moment_μB": 0.53, "highest_filled_level": {"over_the_film's_valence_edge_eV": 2.13, "share_on_the_guest": 0.38}, "lowest_empty_level": {"over_the_film's_valence_edge_eV": 3.36, "share_on_the_guest": 0.47}}, "cell 2": {"film's_bonds_changed": {"broken": {"Si–C": 1}}, "neighbours_Å": "C 2.14, Si 2.21, O 2.32, O 2.41, Si 2.42, O 2.45", "guest's_Bader_charge_e": -0.22, "cell's_moment_μB": 1.0, "guest's_Hirshfeld_moment_μB": 0.86, "highest_filled_level": {"over_the_film's_valence_edge_eV": 1.25, "share_on_the_guest": 0.51}, "lowest_empty_level": {"over_the_film's_valence_edge_eV": 3.15, "share_on_the_guest": 0.77}, "atoms_within_3.6_Å_of_the_guest_xyz": "C 0.38 0.39 -2.07; Si 2.14 0.54 0.17; O -2.13 -0.71 -0.60; O -0.61 0.56 2.26; Si -1.49 0.19 -1.91; O -0.57 2.34 0.45; O 2.12 0.80 1.82; Si -1.42 1.92 1.77; Si 0.95 0.44 2.89; Si 1.10 2.07 -2.02; O 3.07 -0.75 -0.20; Si -1.27 3.00 -0.90; C 2.65 1.98 -0.93; C -2.50 1.83 -1.49; Si 1.45 -0.67 -3.18"}, "cell 3": {"film's_bonds_changed": {"broken": {"Si–C": 2}}, "neighbours_Å": "C 2.06, Si 2.13, C 2.31, O 2.44", "guest's_Bader_charge_e": -0.27, "cell's_moment_μB": 1.0, "guest's_Hirshfeld_moment_μB": 0.63, "highest_filled_level": {"over_the_film's_valence_edge_eV": 2.27, "share_on_the_guest": 0.43}, "lowest_empty_level": {"over_the_film's_valence_edge_eV": 3.49, "share_on_the_guest": 0.55}, "atoms_within_3.6_Å_of_the_guest_xyz": "C 0.10 1.88 0.83; Si 0.84 -0.52 1.89; C -2.25 -0.48 0.22; O -1.26 1.35 -1.59; Si -1.19 2.46 -0.33; Si -2.30 0.02 -1.54; O -0.68 -2.54 1.16; Si -0.38 1.64 2.60; Si 1.79 2.54 0.68; O -1.64 -1.15 -2.55; O 0.47 0.34 3.19; Si -2.27 -2.15 0.87; Si -2.90 0.82 1.38; O 2.71 1.89 -0.52; O 1.88 -1.66 2.27; O 1.80 -2.91 -0.28; O -1.93 1.14 2.69"}}}, "+1": {"mean_from_its_crystal_eV": {"r²SCAN": 3.23, "r²SCAN+rVV10": 3.21, "PBEsol": 3.61}, "mean_from_the_free_atom_eV": {"r²SCAN": -2.18, "r²SCAN+rVV10": -2.58, "PBEsol": -3.06, "HSE06": -1.65, "DD-PBE0": -1.39}, "r²SCAN_lowest_sites": {"cell 1": {"charge_correction_in_that_eV": 0.31, "film's_bonds_changed": {"broken": {"Si–C": 2}}, "neighbours_Å": "C 2.04, Si 2.23, O 2.33, O 2.33, C 2.38, Si 2.51", "guest's_Bader_charge_e": -0.17, "cell's_moment_μB": 0, "highest_filled_level": {"over_the_film's_valence_edge_eV": -0.4, "share_on_the_guest": 0.4}, "lowest_empty_level": {"over_the_film's_valence_edge_eV": 2.19, "share_on_the_guest": 0.44}}, "cell 2": {"charge_correction_in_that_eV": 0.31, "film's_bonds_changed": "none", "neighbours_Å": "O 2.38, O 2.38, O 2.47, O 2.57, O 2.58", "guest's_Bader_charge_e": 0.76, "cell's_moment_μB": 2.0, "guest's_Hirshfeld_moment_μB": 1.82, "highest_filled_level": {"over_the_film's_valence_edge_eV": 0.82, "share_on_the_guest": 0.91}, "lowest_empty_level": {"over_the_film's_valence_edge_eV": 2.71, "share_on_the_guest": 0.88}}, "cell 3": {"charge_correction_in_that_eV": 0.32, "film's_bonds_changed": {"broken": {"Si–C": 2}, "made": {"Si–O": 1}}, "neighbours_Å": "C 2.03, C 2.13, Si 2.18, O 2.40", "guest's_Bader_charge_e": -0.19, "cell's_moment_μB": 0, "highest_filled_level": {"over_the_film's_valence_edge_eV": 0.12, "share_on_the_guest": 0.59}, "lowest_empty_level": {"over_the_film's_valence_edge_eV": 2.21, "share_on_the_guest": 0.48}}}}, "+3": {"mean_from_its_crystal_eV": {"r²SCAN": 8.85, "r²SCAN+rVV10": 8.79, "PBEsol": 8.64}, "mean_from_the_free_atom_eV": {"r²SCAN+rVV10": 3.0, "PBEsol": 1.96, "HSE06": 3.7, "DD-PBE0": 3.94}, "r²SCAN_lowest_sites": {"cell 2": {"charge_correction_in_that_eV": 2.26, "film's_bonds_changed": {"broken": {"Si–C": 1}, "made": {"Si–O": 1}}, "neighbours_Å": "C 2.03, O 2.09, O 2.12, O 2.15, O 2.16, Si 2.41", "guest's_Bader_charge_e": 1.03, "cell's_moment_μB": 0, "lowest_empty_level": {"over_the_film's_valence_edge_eV": -0.42, "share_on_the_guest": 0.65}}, "cell 3": {"charge_correction_in_that_eV": 2.35, "film's_bonds_changed": {"broken": {"Si–C": 3}, "made": {"Si–O": 1}}, "guest's_Bader_charge_e": -0.01, "cell's_moment_μB": 0, "highest_filled_level": {"over_the_film's_valence_edge_eV": -1.86, "share_on_the_guest": 0.4}, "lowest_empty_level": {"over_the_film's_valence_edge_eV": -0.33, "share_on_the_guest": 0.34}}}}}, "doubts": ["Some of these results are doubtful; see the notes after them."], "notes_on_the_results": {"doubts": ["At charge 0, the cells' sites rank quite differently in DD-PBE0 than in r²SCAN, so the mean there is probably too high, and its levels unsure.", "At charge +1, the cells' sites rank quite differently in PBEsol and DD-PBE0 than in r²SCAN, so the mean there is probably too high, and its levels unsure.", "At charge +2, the cells' sites rank quite differently in PBEsol and DD-PBE0 than in r²SCAN, so the mean there is probably too high, and its levels unsure.", "At charge +3, the cells' sites rank quite differently in DD-PBE0 than in r²SCAN, so the mean there is probably too high, and its levels unsure."]}, "run_times": ["the guest's starting places, by geometry alone, 3 runs: 13 to 16 s each on 4 vCPUs (AMD EPYC).", "relaxations with a learned potential, and not DFT, 30 runs (117 atoms): 3 to 29 s each on one shared H100.", "relaxations at each charge, in r²SCAN at the searches' cutoff, in our DFT code, 3 runs (117 atoms): 227 to 265 s each on one H100.", "single points in r²SCAN, then r²SCAN+rVV10, then PBEsol, with the search for lower states, in our DFT code, 18 runs (116 to 117 atoms): 46 to 359 s each on 8 vCPUs (AMD EPYC, AMD EPYC 9755, Intel Xeon).", "single points in HSE06, then DD-PBE0, with the search for lower states, in our DFT code, 3 runs (116 atoms): 15 to 24 s each on one H200.", "single points in HSE06, then DD-PBE0, with the search for lower states, in our DFT code, 15 runs (117 atoms): 25 to 48 s each on one H100.", "relaxations of the film with the guest taken out, in r²SCAN at the searches' cutoff, in our DFT code, 3 runs (116 atoms): 332 to 592 s each on 4 vCPUs (AMD EPYC 9755, Intel Xeon).", "single points in r²SCAN, with the search for lower states, in our DFT code (116 atoms): 88 s on 8 vCPUs (AMD EPYC 9755).", "the free atom in r²SCAN, in our DFT code (1 atoms): 34 s on 8 vCPUs (AMD EPYC).", "the free atom in r²SCAN+rVV10, in our DFT code (1 atoms): 91 s on 8 vCPUs (Intel Xeon).", "the free atom in PBEsol, in our DFT code (1 atoms): 21 s on 8 vCPUs (AMD EPYC).", "the free atom in HSE06, in our DFT code (1 atoms): 59 s on 8 vCPUs (Intel Xeon).", "the free atom in DD-PBE0, in our DFT code (1 atoms): 74 s on 8 vCPUs (AMD EPYC).", "the guest's own crystal, relaxed in r²SCAN, in our DFT code (1 atoms): 12 s on 8 vCPUs (AMD EPYC).", "the guest's own crystal, relaxed in r²SCAN+rVV10, in our DFT code (1 atoms): 25 s on 8 vCPUs (Intel Xeon).", "the guest's own crystal, relaxed in PBEsol, in our DFT code (1 atoms): 13 s on 8 vCPUs (AMD EPYC)."]}